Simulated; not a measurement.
{"formula": "CaMoO4", "space_group": "I4_1/a", "property": "a calculation that gave no result", "of": {"calculation": "a search for hops corrected in HSE06", "settings": {"ion": "O", "by": "vacancy", "directions": 1}}, "method": {"name": "a search for hops corrected in HSE06, for the crystal as relaxed in r²SCAN", "program": "dft"}, "notes": ["The remaining notes are on the crystal's structure and ground state.", "In a wide-gap oxide of Ti, V, Nb, Ta, Mo or W, the gap in r²SCAN is typically 0 to 15% below the measured edge of absorption, by our tests."], "caution": "The crystal's structure or ground state is in some doubt; see the notes after the results.", "structure": {"origin_choice": 2, "cell": {"a": 5.226, "c": 11.382}, "sites": [["Ca", "4a", 0, 0.25, 0.125], ["Mo", "4b", 0, 0.25, 0.625], ["O", "16f", 0.1505, 0.0075, 0.7098]], "relaxed_in": "r²SCAN", "starting_structure": "a measured one from the Crystallography Open Database"}, "ground_state": {"method": "r²SCAN", "program": "dft", "energy_above_hull_meV_per_atom": 0, "magnetic_order": "none"}, "notes_on_the_results": {"notes": ["No barrier is given for O by vacancies, since HSE06's saddle wasn't reached in 10 steps. The search ran in the learned potential PET-MAD, in a supercell of 96 atoms that repeats every 10.5 Å, with the crystal's lattice held. The vacancy is made by removing O²⁻, against a uniform background charge. The lattice is r²SCAN's, and HSE06's own could give another barrier. r²SCAN by the DFT code ran first, and put the saddle that seems to limit the path at 0.67 eV, with no correction for the cell's size. That isn't HSE06's value. As the potential relaxes it in this supercell, without DFT, the vacancy can rest in several forms. The lowest turned up only along one of the paths, and is on a single site. Another, which is 0.37 eV higher, is on a single site. In HSE06, the form that turned up along a path is the lowest, and the plain vacancy is 0.75 eV higher. Energies are counted from the vacancy's lowest form, and the potential's values, in the same supercell, are in brackets. Those come from structures that the potential relaxed and DFT didn't. The hops calculated in HSE06 are one of 2.86 Å, with its saddle at 0.70 eV (0.65); one of 2.89 Å, at 1.30 eV (0.61). DFT's steps broke off before they had settled the saddle at 1.30 eV, so that energy is only the last step's, and is no result. The potential's own energies, on structures that it relaxed and DFT didn't, give 0.65 eV in this supercell. Taken as they stand, DFT's give a path in all three directions at 1.30 eV. That figure comes from a run that broke down, so it is no result. In the supercell the potential has 0.65 eV for the saddle that limits its own easiest path, and on the same structures, with no atom moved, a second potential, PET-OMat, has 0.72 eV.", "The remaining notes are on the crystal's structure and ground state.", "Learned potentials relaxed some other structures of this formula and put them higher, and DFT didn't calculate them, so one may still be lower."]}, "run_times": {"this_calculation": ["HSE06 single point, 20 runs: from 6 s (12 atoms, 3×3×3 k-mesh) to 83 s (95 atoms, 1 k-point, charged cell) on 16 vCPUs (AMD EPYC), summing to 19 min.", "r²SCAN single point, 13 runs: from 5 s (12 atoms, 3×3×3 k-mesh) to 38 s (95 atoms, 1 k-point, charged cell) on 4 vCPUs (AMD EPYC), summing to 6.5 min.", "The learned potential PET-MAD, relaxations and nudged elastic bands for a vacancy's hops (95 atoms, at least 5 paths, minima and saddles relaxed again with 191 atoms): 8.4 min on 16 vCPUs (AMD EPYC).", "The learned potential PET-MAD, finite-difference Hessian to precondition DFT's steps, 4 runs (95 atoms): 1.7 to 3.1 min each on 4 vCPUs (AMD EPYC), summing to 11 min.", "Together these used 8.6 vCPU-hours."]}}